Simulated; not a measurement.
{"formula": "Ti2MnIr2CuGa2", "space_group": "P-4m2", "property": "electric field gradients and quadrupole couplings", "method": {"name": "r²SCAN", "program": "dft", "known_error": "These runs use the DFT code's usual PAW data, as the ground state did."}, "notes": ["The gradients are for atoms at rest. Vzz is the tensor's principal value of largest size. A coupling is the size of eQVzz/h, for the isotope's tabulated quadrupole moment Q (Stone, IAEA, INDC(NDS)-0833, 2021). A site's number counts its element's sites in the structure's order.", "Spin–orbit coupling is left out, which can move the gradients at and beside Ir. In our tests it moved some heavy elements' by next to nothing, and Bi's in Bi₂Se₃ by over half.", "The remaining notes are on the crystal's structure and ground state.", "r²SCAN can give a metal moments that are too large, or that the real one lacks, and can choose the wrong order."], "caution": "Some of these results are doubtful; see the notes after them.", "values": {"sites": {"Ti": {"Vzz_1e21_V_per_m2": 0.89, "asymmetry": 0.77, "isotope": "49Ti", "quadrupole_coupling_size_MHz": 5.31, "highest_NQR_line_MHz": 1.06}, "Mn": {"Vzz_1e21_V_per_m2": -0.66, "asymmetry": 0.69, "isotope": "55Mn", "quadrupole_coupling_size_MHz": 5.3, "highest_NQR_line_MHz": 1.48}, "Ir1": {"Vzz_1e21_V_per_m2": -1.8, "asymmetry": 0.62, "Vzz_axis": "along c", "isotope": "191Ir", "quadrupole_coupling_size_MHz": 35.6, "highest_NQR_line_MHz": 18.9}, "Ir2": {"Vzz_1e21_V_per_m2": -4.94, "asymmetry": 0.16, "Vzz_axis": "along c", "isotope": "191Ir", "quadrupole_coupling_size_MHz": 97.6, "highest_NQR_line_MHz": 49.0}, "Cu": {"Vzz_1e21_V_per_m2": 3.97, "asymmetry": 0.0, "isotope": "63Cu", "quadrupole_coupling_size_MHz": 21.1, "highest_NQR_line_MHz": 10.6}, "Ga": {"Vzz_1e21_V_per_m2": -3.44, "asymmetry": 0.41, "isotope": "69Ga", "quadrupole_coupling_size_MHz": 14.2, "highest_NQR_line_MHz": 7.32}}}, "structure": {"cell": {"a": 4.097, "c": 6.716}, "sites": [["Ti", "2g", 0, 0.5, 0.2572], ["Mn", "1a", 0, 0, 0], ["Ir", "1b", 0.5, 0.5, 0], ["Ir", "1d", 0, 0, 0.5], ["Cu", "1c", 0.5, 0.5, 0.5], ["Ga", "2g", 0, 0.5, 0.7455]], "relaxed_in": "r²SCAN", "starting_structure": "a calculated one from the Open Quantum Materials Database"}, "ground_state": {"method": "r²SCAN", "program": "dft", "energy_above_hull_meV_per_atom": 54, "magnetic_order": "antiferromagnetic"}, "notes_on_the_results": {"notes": ["By Löwdin's projections in the DFT code, Ir1's d orbitals hold 8.05 electrons, and dxy + dx²−y² − (dxz + dyz)/2 − dz² is −0.01, with z along the axis of Vzz; Ir2's d orbitals hold 8.07 electrons, and dxy + dx²−y² − (dxz + dyz)/2 − dz² is 0.00, with z along the axis of Vzz. These counts move charge from anions to cations, so they compare only between sites with like neighbours, and to about 0.03 electron. A positive imbalance makes Vzz more positive, but uneven p orbitals, which aren't counted, often outweigh it.", "The gradient at Ir1 and Ir2 is less sure than the known error says.", "At Ti, Mn, Cu and Ga, a coarser mesh of k-points may change the gradient by up to a quarter, or by 0.04 × 10²¹ V/m² where it is small.", "The gradients are those of the magnetic state, whose order, uneven filling of the orbitals or slight distortion can give a site a gradient or an asymmetry that the structure's symmetry forbids. Where it makes a site's atoms differ, the largest is given. Vzz runs from −0.71 to +0.89 at Ti and from −3.44 to −2.93 at Ga. An NQR line leaves out the hyperfine field of that order, which would split it."]}, "run_times": {"this_property": ["r²SCAN single point with electric field gradients (16 atoms, 840 k-points, spin-polarised): 1.9 min on 16 vCPUs (Intel Xeon).", "r²SCAN single point with electric field gradients on a coarser k-mesh as a check (16 atoms, 360 k-points, spin-polarised): 2.2 min on 16 vCPUs (Intel Xeon).", "r²SCAN single point (16 atoms, 360 k-points, spin-polarised): 74 s on 16 vCPUs (AMD EPYC).", "Together these used 85 vCPU-minutes."]}}